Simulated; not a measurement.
{"formula": "SrIn2", "space_group": "Imma", "property": "electric field gradients and quadrupole couplings", "method": {"name": "r²SCAN", "program": "dft", "known_error": "In our tests on 74 crystals, 83 quadrupole couplings of various elements lay typically 10% from the measured ones, and within 25% four times in five, though small ones can be far off."}, "notes": ["The gradients are for atoms at rest. Vzz is the tensor's principal value of largest size. A coupling is the size of eQVzz/h, for the isotope's tabulated quadrupole moment Q (Stone, IAEA, INDC(NDS)-0833, 2021).", "Spin–orbit coupling is left out, which can move the gradients at and beside In. In our tests it moved some heavy elements' by next to nothing, and Bi's in Bi₂Se₃ by over half."], "caution": "Some of these results are doubtful; see the notes after them.", "values": {"sites": {"Sr": {"Vzz_1e21_V_per_m2": 1.26, "asymmetry": 0.07, "isotope": "87Sr", "quadrupole_coupling_size_MHz": 9.33, "highest_NQR_line_MHz": 1.55}, "In": {"Vzz_1e21_V_per_m2": -2.39, "asymmetry": 0.49, "Vzz_axis": "at 33° to its shortest bond (to In)", "isotope": "115In", "quadrupole_coupling_size_MHz": 44.7, "highest_NQR_line_MHz": 7.3}}}, "structure": {"cell": {"a": 5.126, "b": 8.175, "c": 8.56}, "sites": [["Sr", "4e", 0, 0.25, 0.0418], ["In", "8h", 0, 0.0609, 0.6617]], "relaxed_in": "r²SCAN", "starting_structure": "a calculated one from the Alexandria database"}, "ground_state": {"method": "r²SCAN", "program": "dft", "energy_above_hull_meV_per_atom": 25, "magnetic_order": "none"}, "notes_on_the_results": {"notes": ["By Löwdin's projections, In's p orbital along the axis of Vzz holds 0.76 electrons, and the two across it 0.71 each on average. These counts move charge from anions to cations, so they compare only between sites with like neighbours, and to about 0.03 electron. In our tests an imbalance of under 0.2 electron followed the gradient poorly.", "At Sr, a coarser mesh of k-points may change the gradient by up to a quarter, or by 0.04 × 10²¹ V/m² where it is small.", "The remaining notes are on the crystal's structure and ground state.", "The crystal lies 25 meV per atom above another structure of this formula, one from the Materials Project in space group P6_3/mmc."]}, "run_times": {"this_property": ["r²SCAN single point with electric field gradients, 2 runs (6 atoms): 8 s (1,215 k-points) and 11 s (2,304 k-points) on 16 vCPUs (AMD EPYC).", "r²SCAN single point (6 atoms, 500 k-points): 18 s on 4 vCPUs (Intel Xeon).", "Together these used 6.3 vCPU-minutes."]}}